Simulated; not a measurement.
{"formula": "Sc2Se3", "space_group": "C2/m", "property": "point defect", "of": {"defect": "F on Se's site", "site": ["Se", "4i", 0.2565, 0, 0.7514]}, "method": {"name": "HSE06 supercell at one k-point, with the atoms held where r²SCAN left them after a search in PBEsol, and corrected for its size", "program": "VASP 6.6.1, with our DFT code for the band gap and the permittivities, and pydefect 0.10.1 for the correction"}, "notes": ["Charges from +1 to −1 were calculated, in a supercell of 50 atoms whose images lie 10.9 Å apart. There, at one mean-value k-point, away from Γ, VASP relaxed twelve defect structures with PBEsol, and then, with r²SCAN, the best at each charge that the defect held. A relaxation stops, often at its first step in the second functional, once it is predicted to gain under 4 meV more in the first or 8 meV in the second, and that gain is counted. One that runs out of steps may have up to 50 meV left. The size correction (after Kumagai and Oba) uses a static permittivity of 22 to 24 by axis. Of two sites it is on the one that is lowest at a charge of +1, by 0.08 eV in PBEsol. Its other charges were started only there, and on another site its levels may differ.", "Only the nearest neighbours are listed, so longer bonds may be left out.", "A shallow level's depth isn't the hybrid's own, since the model takes its mass and permittivity from the study in r²SCAN."], "caution": "Some of these results are doubtful; see the notes after them.", "values": {"host_band_gap_eV": 1.4, "stable_charges": [1, 0], "transition_levels": [{"charges": "+1/0", "above_valence_band_eV": 1.39, "below_conduction_band_eV": 0.01, "kind": "shallow donor"}]}, "structure": {"cell": {"a": 6.67, "b": 11.542, "c": 6.666, "beta": 109.55}, "sites": [["Sc", "2a", 0, 0, 0], ["Sc", "2d", 0, 0.5, 0.5], ["Sc", "4g", 0, 0.3339, 0], ["Se", "4i", 0.2565, 0, 0.7514], ["Se", "8j", 0.2487, 0.3362, 0.7553]], "relaxed_in": "r²SCAN", "starting_structure": "a calculated one from the Alexandria database"}, "ground_state": {"method": "r²SCAN", "program": "our DFT code", "energy_above_hull_meV_per_atom": 0, "magnetic_order": "none"}, "notes_on_the_results": {"notes": ["VASP then ran HSE06 on two of the defect's structures and on the perfect cell, with the atoms held. Those are the states that were stable in r²SCAN or might become so, and the hybrid hasn't tested any other charge. The valence-band top is the perfect cell's highest level, moved by r²SCAN's step from its k-point to the true top, and the gap of 1.4 eV is HSE06's by our DFT code.", "As the Fermi level rises through the gap, the defect's charge goes from +1 to 0. (+1/0) is shallow: no deeper state of its electron was found, and a hydrogen-like model with a calculated band mass of 0.44 free-electron masses binds it by roughly 0.012 eV. No negative state was found to be stable in the gap.", "Counting from the valence-band top, the study from r²SCAN's energies, in the same gap, has (+1/0) shallow, about 0.012 eV from the conduction-band bottom by a hydrogen-like model.", "At a charge of +1, it has 2 Sc at 2.09 to 2.12 Å, where Se had 4 Sc at 2.69 to 2.75 Å (of which 2 Sc are now 2.93 to 3.65 Å away), and lies 0.7 Å off the site.", "In HSE06 some of the charge is in a band at a charge of 0, so that state is left out.", "At a charge of −1 the extra electrons spread widely from each of the search's usual starting structures that settled in PBEsol, whose conduction band lies too low. So four distorted starting structures were relaxed again at a k-point where that band lies 0.36 eV higher. None gave a settled structure with those electrons localised in the gap. A DX centre isn't ruled out.", "These further numbers aren't settled. A state at a charge of 0 isn't counted, since some of the charge is in a band. If it is counted, then by HSE06's own states, at +1 and 0, (+1/0) lies 0.20 eV inside the conduction band. The energy of so spread an electron depends on the cell. At its one k-point, the perfect crystal's lowest empty level lies 0.39 eV above the conduction-band bottom, and the electron gains up to 0.11 eV by exchange with itself.", "Another form of this crystal is 2 meV per atom lower, so this one may be unstable to a distortion that this supercell can't hold.", "The remaining notes are on the crystal's structure and ground state.", "At its size, the gap in r²SCAN is typically 20 to 40% too narrow, by our tests, and can be under half the real one."], "on_the_method": {"known_error": "Twenty donors' levels were 0.13 eV from measured ones on average, but the eight deeper than 0.1 eV were 0.3 off and the worst 1.2."}}, "run_times": {"this_property": ["Our DFT code, r²SCAN single point (10 atoms, 36 k-points): 6 s on 4 vCPUs (AMD EPYC).", "Our DFT code, HSE06 single point (10 atoms, 4×4×4 k-mesh): 45 s on 16 vCPUs (AMD EPYC).", "Our DFT code, r²SCAN single point with band energies (10 atoms, 84 k-points, bands at 4 k-points): 13 s on 4 vCPUs (AMD EPYC).", "Our DFT code, r²SCAN DFPT Γ-point phonons, permittivity and Born charges with their ground state (10 atoms, 4×4×4 k-mesh, 6×6×6 k-mesh for the density and further k-points of its own for the field's response): 92 s on 16 vCPUs (AMD EPYC).", "pydefect, finite-size charge corrections, 11 runs: 2 to 3 s each on 4 vCPUs (AMD EPYC), summing to 29 s.", "Its runs, timed or not, include those on the perfect crystal, and the semilocal search for the defect's structures."]}}